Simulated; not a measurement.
{"step": "CCHCHCHCC* + O* → CCHCCHCC* + OH*", "face": "Ru(10-15)", "about": "Part of a network of reactions for the thermal atomic layer deposition of Ru on itself. The slab was cut from the crystal at rev-vdW-DF2's lattice (a = 2.711, c = 4.276 Å), and is 7.2 Å thick, with its lowest 50% of atoms held. It has narrow (0001) terraces, between steps of both close-packed sorts. In rev-vdW-DF2's tests of this slab with Cl, CO and an adatom, a finer k-mesh than the energies' moved an energy of adsorption by up to 0.01 eV (0.6%), a wider cell (where the site was the same) by 0.01 eV (0.6%), and more held layers by 0.13 eV (7.0%), where the percentages are of those energies' mean size.", "method": "Plane-wave PAW DFT in our DFT code. rev-vdW-DF2 made the structures and vibrations, from starts that learned potentials proposed, and r²SCAN+rVV10, optB88-vdW and RPBE are single points on those structures. optB88-vdW is close kin to rev-vdW-DF2, so their agreement shows little, and RPBE has no dispersion, so it binds large fragments too weakly. A star marks what is adsorbed. Each fragment is alone in its cell on a clean face, where a film that grows is crowded and rough. Energies are electronic, with no zero-point energy unless they say so. The slab is Ru80, with its lowest 40 atoms held, in a cell of 1.35 nm² by 22.5 Å, with a dipole correction. Its k-mesh is 2×2 shifted for structures and 3×3 for energies, which are extrapolated from a Gaussian smearing of 0.2 eV. Each energy had a search for lower electronic states. rev-vdW-DF2's also tested for a magnet, and the other methods have spin only where it found one. Wavenumbers are with the slab held still, so by the reduced mass the stretch of a bond to one of its atoms is too low, by up to about half where that atom is much the lighter. Reactants and products are each at their lowest found, and apart, from runs that aren't among those timed here. Atoms count as bonded within 1.22 times the sum of their covalent radii plus 0.1 Å, and hollows of different stacking aren't told apart.", "search": "The learned potential PET-MAD began 18 scans and 40 guesses with the bonds half made, and refined the lowest, which it also tried at 24 other places. Another learned potential climbed from 32 copies of the lowest tops. A second search began from a low pose of CCHCHCHCC* that DFT had relaxed. DFT tried 1 of the lowest paths, and a lower one may exist. Moves between sites and conformers are taken to be faster than the step. One calculator jumped between all these structures, which is the likely cause of any warning on its trajectory's energy.", "known_errors": ["Against 15 barriers of small molecules on Ru, Rh, Ir and NiAl, derived from measurements (three are those of functionals that match molecular beams, one of them RPBE), the mean absolute error was 0.41 eV (46% of the mean size) in rev-vdW-DF2, 0.50 (55%) in r²SCAN+rVV10, 0.35 (39%) in optB88-vdW and 0.16 (18%) in RPBE. On average rev-vdW-DF2 put the 7 from the gas 0.56 eV (77%) too low, the 5 splittings on the surface 0.29 eV (31%) too low and the 3 recombinations 0.28 eV (22%) too high. In rev-vdW-DF2, 29 differences between them of over 0.2 eV (0.87 on average) were 58% off, and 86% had the right sign. So rev-vdW-DF2 missed our pass mark (0.2 eV and 25%, with differences under 50% off and 85% right in sign). RPBE met it. Trends between faces are barely tested. No measured case had a halogen, a precursor or a large ligand, or was on Mo or a silicide.", "A random 162 steps were searched again on PET-MAD alone, about three times as hard and from another seed. In rev-vdW-DF2 its top was over 0.1 eV lower (about 14% of a typical barrier) in 24, and that much higher in 11. Only 10 of the lower ones were converged saddles that lead to the products, and those were at most 0.5 eV lower.", "As a test of the program alone, VASP made r²SCAN+rVV10 single points on the same structures for 1099 steps of smaller fragments without spin. Its barriers differed from our DFT code's by a mean 0.004 eV (0.6% of their mean size), and by at most 0.03."], "outcome": "The top is a saddle that was converged on DFT's forces, with a negative curvature along its mode. DFT relaxations from its two sides gave the structures before and after it. Those could stop at 0.05 eV/Å, so either may be a shelf and no true minimum.", "top_above_the_reactants_eV": {"rev-vdW-DF2": 2.34, "r²SCAN+rVV10": 2.44, "optB88-vdW": 2.49, "RPBE": 2.58, "range": "0.24 eV, 10% of their mean size (0.15 eV without RPBE)"}, "reaction_energy_eV": {"rev-vdW-DF2": 0.92, "r²SCAN+rVV10": 0.85, "optB88-vdW": 1.02, "RPBE": 1.01, "range": "0.17 eV, 18% of their mean size (0.17 eV without RPBE)", "signs": "agree"}, "rates": {"about": "By transition-state theory, at kT/h over the highest in free energy of the top and the two sides, with no tunnelling, diffusion or count of equivalent paths. Where two fragments meet, a constant is per site, and is to be multiplied by both coverages. The adsorbate's atoms vibrate harmonically on a rigid slab, with imaginary modes and those under 50 cm⁻¹ raised to that, which understates the entropy of what is loosely bound.", "°C": [200, 300, 400], "forward": {"rev-vdW-DF2_zero_point_change_to_the_top_eV": -0.15, "rev-vdW-DF2_prefactor_over_the_top_at_300_°C_per_s": "1.5e+13", "log10_rate_constant_per_s": {"rev-vdW-DF2": [-10.2, -6.1, -3.1], "r²SCAN+rVV10": [-11.2, -6.9, -3.8], "optB88-vdW": [-11.8, -7.3, -4.2], "RPBE": [-12.8, -8.2, -4.9], "range": [2.6, 2.1, 1.8], "range_without_RPBE": [1.6, 1.2, 1.1]}}, "backward": {"rev-vdW-DF2_zero_point_change_to_the_top_eV": -0.1, "rev-vdW-DF2_prefactor_over_the_top_at_300_°C_per_s": "3.2e+12", "log10_rate_constant_per_s": {"rev-vdW-DF2": [-1.6, 0.9, 2.6], "r²SCAN+rVV10": [-3.4, -0.6, 1.4], "optB88-vdW": [-2.1, 0.5, 2.3], "RPBE": [-3.3, -0.5, 1.5], "range": [1.8, 1.5, 1.2], "range_without_RPBE": [1.8, 1.5, 1.2]}}}, "in_rev-vdW-DF2": {"apart": {"CCHCHCHCC*": "C to 3 Ru (×2); C to 2 Ru; C to 1 Ru (×3)", "O*": "O to 2 Ru", "CCHCCHCC*": "C to 4 Ru; C to 2 Ru (×2); C to 1 Ru (×2); C to 3 Ru", "OH*": "O to 2 Ru"}, "along_the_path": {"before": {"eV_against_the_top_on_the_structures_mesh": -1.84, "parting_C5–H6_Å": 1.09, "forming_H6–O10_Å": 2.59, "bonded": "C to 3 Ru (×2); C to 1 Ru (×3); C to 4 Ru; O to 2 Ru"}, "top": {"eV_against_the_top_on_the_structures_mesh": 0.0, "parting_C5–H6_Å": 1.79, "forming_H6–O10_Å": 1.04, "bonded": "C to 3 Ru (×2); C to 1 Ru (×3); C to 4 Ru; O to 2 Ru"}, "after": {"eV_against_the_top_on_the_structures_mesh": -0.06, "parting_C5–H6_Å": 2.64, "forming_H6–O10_Å": 0.98, "bonded": "C to 3 Ru (×2); C to 1 Ru (×3); C to 4 Ru; O to 2 Ru"}}, "at_the_top": {"bonds_to_the_slab_Å": {"C1–Ru(s)": [1.93, 2.13, 2.33], "C2–Ru(s)": [2.12, 2.14, 2.42], "C3–Ru(s)": [2.19], "C5–Ru(s)": [2.11], "C7–Ru(s)": [2.32], "C9–Ru(s)": [2.07, 2.15, 2.22, 2.23], "O10–Ru(s)": [2.05, 2.07]}, "own_bonds_Å": {"C1–C2": 1.39, "C2–C3": 1.45, "C3–C5": 1.46, "C5–C7": 1.43, "C7–C9": 1.48}, "bader_charge_e": -2.08, "bader_charges_e": {"C1": -0.45, "C2": -0.32, "C3": -0.07, "C5": -0.27, "C7": -0.08, "C9": -0.54, "O10": -1.0}, "work_function_eV": {"clean": 4.87, "with_it": 4.96}, "d_band_centre_of_the_bonded_atoms_when_clean_eV": -1.44, "largest_move_of_a_slab_atom_Å": 0.12, "wavenumbers_cm-1": "153i 169 213 236 259 281 303 318 339 374 393 417 442 497 544 642 780 802 852 885 932 1002 1044 1186 1230 1257 1344 2276 2990 3009", "structure_Å": "C1 0.00 0.00 0.37; C2 -1.25 -0.60 0.30; C3 -2.22 -1.17 1.21; H4 -2.52 -0.60 2.10; C5 -2.24 -2.62 1.26; H6 -3.81 -3.27 1.82; C7 -1.13 -3.47 0.96; H8 -1.08 -4.45 1.45; C9 0.05 -3.09 0.15; O10 -4.81 -3.49 1.59; Ru(s) -0.99 1.03 -1.47; Ru(s) 1.51 -1.44 -0.07; Ru(s) 1.35 1.29 -0.12; Ru(s) -0.69 -1.71 -1.44; Ru(s) -3.13 -0.56 -0.68; Ru(s) -2.76 -3.30 -0.67; Ru(s) -0.39 -4.38 -1.51; Ru(s) 1.83 -4.10 -0.13; Ru(s) -5.13 -2.16 0.04; Ru(s) -4.75 -4.86 0.07"}}, "run_times": ["a search for a fragment's poses with the learned potential PET-MAD (89 atoms): 818 s on 16 vCPUs (AMD EPYC).", "a search for a step's saddles with the learned potential PET-MAD, 2 runs (90 atoms): 1,496 to 1,544 s each on 16 vCPUs (AMD EPYC, Intel Xeon).", "rev-vdW-DF2 search for a saddle and its ends in our DFT code, with the learned potential PET-MAD choosing the steps, 2 runs (90 atoms): 498 to 1,069 s each on 16 vCPUs (AMD EPYC, Intel Xeon).", "rev-vdW-DF2 relaxation of a slab in our DFT code (80 atoms): 45 s on 16 vCPUs (AMD EPYC).", "rev-vdW-DF2 single point on a slab in our DFT code, with a search for lower electronic states, 3 runs (80 to 90 atoms): 29 to 463 s each on 16 vCPUs (AMD EPYC).", "r²SCAN+rVV10 single point on a slab in our DFT code, with a search for lower electronic states, 2 runs (80 to 90 atoms): 156 to 688 s each on 16 vCPUs (AMD EPYC, Intel Xeon).", "optB88-vdW single point on a slab in our DFT code, with a search for lower electronic states, 2 runs (80 to 90 atoms): 54 to 85 s each on 16 vCPUs (AMD EPYC).", "RPBE single point on a slab in our DFT code, with a search for lower electronic states, 2 runs (80 to 90 atoms): 37 to 65 s each on 16 vCPUs (AMD EPYC).", "searches for saddles and their ends with a learned potential, and not DFT (90 atoms): 21 s on one shared H100.", "rev-vdW-DF2 force constants of an adsorbate by finite differences in our DFT code, 2 runs (90 atoms): 1,021 to 1,388 s each on 16 vCPUs (AMD EPYC, Intel Xeon)."]}